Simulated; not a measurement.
{"formula": "SrHfS3", "space_group": "Pnma", "property": "point defect", "of": {"defect": "Eu on Sr's site"}, "method": {"name": "HSE06 supercell at one k-point, with the atoms held where r²SCAN left them after a search in PBEsol, and corrected for its size", "program": "VASP 6.6.1, with our DFT code for the band gap and the permittivities, and pydefect 0.10.1 for the correction", "known_error": "Levels of a 4f shell weren't checked against measurement, but in r²SCAN Eu's lay 1.1 and 2.9 eV nearer the valence band, in two crystals, than an empirical model of spectra puts them."}, "notes": ["Charges from +3 to −1 were calculated, in a supercell of 60 atoms whose images lie 9.8 Å apart. There, at one mean-value k-point, away from Γ, VASP relaxed 17 defect structures with PBEsol, and then, with r²SCAN, the best at each charge that the defect held. A relaxation stops, often at its first step in the second functional, once it is predicted to gain under 4 meV more in the first or 8 meV in the second, and that gain is counted. One that runs out of steps may have up to 50 meV left. The size correction (after Kumagai and Oba) uses a static permittivity of 36 to 40 by axis.", "Where Eu has a partly filled d or f shell, its levels are less sure, since its structures and spins come from semilocal functionals, and a hybrid too can misplace such a shell. Spin–orbit coupling is left out, though it is strong in the f shell of Eu.", "Each charge's spin was set by Hund's rule. Only the nearest neighbours are listed, so longer bonds may be left out.", "The remaining notes are on the crystal's structure and ground state.", "The gap in r²SCAN is typically 20 to 30% too narrow, by our tests.", "With spin–orbit coupling a gap in r²SCAN is usually too narrow, so it needn't be nearer the real one than the gap without."], "caution": "The crystal's structure or ground state is in some doubt; see the notes after the results.", "values": {"host_band_gap_eV": 2.32, "stable_charges": [1, 0], "transition_levels": [{"charges": "+1/0", "above_valence_band_eV": 0.79, "below_conduction_band_eV": 1.54}]}, "structure": {"cell": {"a": 7.088, "b": 9.746, "c": 6.741}, "sites": [["Sr", "4c", 0.0768, 0.25, 0.4768], ["Hf", "4a", 0, 0, 0], ["S", "4c", 0.4823, 0.25, 0.5941], ["S", "8d", 0.1981, 0.548, 0.694]], "relaxed_in": "r²SCAN", "starting_structure": "a calculated one from the Materials Project"}, "ground_state": {"method": "r²SCAN", "program": "our DFT code", "energy_above_hull_meV_per_atom": 7, "magnetic_order": "none"}, "notes_on_the_results": {"notes": ["VASP then ran HSE06 on two of the defect's structures and on the perfect cell, with the atoms held. Those are the states that were stable in r²SCAN or might become so, with any other spin that lay lowest in PBEsol but that neither of the two could hold, and the hybrid hasn't tested any other charge. The valence-band top is the perfect cell's highest level, moved by r²SCAN's step from its k-point to the true top, and the gap of 2.3 eV is HSE06's by our DFT code. These values leave out spin–orbit coupling, which narrows the ground state's gap by 0.11 eV.", "As the Fermi level rises through the gap, the defect's charge goes from +1 to 0. (+1/0) lies 0.79 eV above the valence-band top and 1.54 eV below the conduction-band bottom. No negative state was found to be stable in the gap.", "Counting from the valence-band top, the study from r²SCAN's energies, in the same gap, has (+1/0) at 0.95 eV.", "At a charge of +1, with six unpaired electrons and 97% of the atoms' spin on one Eu, it has 8 S at 2.87 to 3.29 Å, where Sr had 8 S at 2.97 to 3.36 Å. At a charge of 0, with seven unpaired electrons and 99% of the atoms' spin on one Eu, it has 8 S at 2.93 to 3.34 Å, where Sr had 8 S at 2.97 to 3.36 Å.", "The remaining notes are on the crystal's structure and ground state.", "The crystal lies 7 meV per atom above another structure of this formula, one from OQMD in space group Pnma too but with its atoms arranged differently."]}, "run_times": {"this_property": ["Our DFT code, r²SCAN single point (20 atoms, 24 k-points): 33 s on 4 vCPUs (AMD EPYC).", "Our DFT code, HSE06 single point with band energies (20 atoms, 24 k-points, bands at 5 k-points): 4.3 min on 16 vCPUs (AMD EPYC).", "Our DFT code, r²SCAN single point with band energies (20 atoms, 54 k-points, bands at 4 k-points): 37 s on 4 vCPUs (AMD EPYC).", "Our DFT code, r²SCAN DFPT Γ-point phonons, permittivity and Born charges with their ground state (20 atoms, 36 k-points, further k-points of its own for the field's response): 3.1 min on 16 vCPUs (AMD EPYC).", "pydefect, finite-size charge corrections, 19 runs: 2 to 3 s each on 4 vCPUs, summing to 43 s.", "Its runs, timed or not, include those on the perfect crystal, and the semilocal search for the defect's structures."]}}